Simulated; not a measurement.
{"reaction": "[SbCl₂(OH)₂]⁻ + Cl⁻ + H⁺ ⇌ [SbCl₃(OH)]⁻ + H₂O", "what": "Exchange of hydroxide, oxide or water for Cl⁻, and a proton, to give Sb(III) with 3 × chloride, at a net charge of −1", "ligand": {"name": "chloride", "as_a_neutral_molecule": "HCl", "SMILES_without_its_movable_protons,_and_with_its_donors_numbered": "[Cl-:1]"}, "about": "An equilibrium in water at 25 °C and infinite dilution, of the sort that decides what wet etches, cleans and polishes dissolve and keep in solution. A complex here has one central atom, and is given in its lowest form found, with whatever number of bound waters that has. Ions and ligands are crossed to fill series, so many of these species would really precipitate, polymerise or react further, or form too slowly to be seen, and none of that is considered.", "series": ["Exchange of hydroxide, oxide or water for Cl⁻, and a proton, to give M(III) with 3 × chloride, at a net charge of −1", "Exchange of hydroxide, oxide or water for L, with a charge of −1, and a proton, to give Sb(III) with 3 × L, at a net charge of −1", "Exchange of hydroxide, oxide or water for Cl⁻, and a proton, to give Sb(III) with n × chloride, at a net charge of −1", "Exchange of hydroxide, oxide or water for Cl⁻, and a proton, to give Sb(III) with 3 × chloride, at a net charge of q"], "method": {"solvent": "There are two models of the water, both inside a continuum. The fuller one gives each solute 12 explicit outer waters, beyond any that are bound to its centre. The other has no outer waters. The continuum has no hydrogen bonds, and hydrates small or highly charged ions too weakly, so without outer waters a reaction that neutralises charge is often too favourable by many powers of ten.", "structures": "The learned potential OrbMol-v2, with a cheap continuum and corrections from DFT, searched the number of bound waters, the donors, the protons' places, the shape and the conformation. The lowest forms were then relaxed in B3LYP-D4 by PySCF, in C-PCM water with SMD's radii, with def2-SVP on H to F, def2-TZVP on heavier atoms (less the main groups' f functions), and diffuse functions on N, chalcogens and halogens. They were ranked by their free energy in ωB97M-V, the main method, less 8 kJ/mol for each bound water, which is our estimate of its gain from outer waters. The lowest was given outer waters, as were any close second and any likely form with one or two more bound waters, which may last only among outer ones. The lowest of those was then taken, by that method and the potential's vibrations, or by DFT's own where those were in doubt. It's used in every method. The model with no outer waters uses the form from which that cluster was begun, which needn't be its own lowest. Except under its clusters, a species is described below as it is with no outer waters.", "outer_waters": "The learned potential searched about 250 arrangements of the outer waters on that form, and B3LYP-D4 relaxed the whole of the likeliest cluster in which the solute keeps its protons and ligands. Its vibrations are from one-sided differences of DFT's forces, less the potential's estimate of their anharmonic error. A solute X has the chemical potential of X(H₂O)₁₂, less that of (H₂O)₁₂ at a twelfth of the liquid's concentration. One minimum so stands for the liquid's many arrangements. Bound waters may come off as it relaxes, which leaves more than 12 outer ones, and those further ones are subtracted at water's own chemical potential. The solute's conformation isn't searched again among the waters, so it may keep an inner hydrogen bond that they would really open. A free ligand, or an ion with only water's ligands, usually has the mean of two or three independent searches. Any CCSD(T) value with outer waters is ωB97M-V's, plus what CCSD(T) changes in the reaction without them, in which each proton is for this counted as H₃O⁺ less H₂O. There is none if a species has another form among the waters.", "free_energies": "All methods share the terms for nuclear motion: a rigid rotor with B3LYP-D4's unscaled harmonic vibrations, from differences of its forces, with Grimme's free-rotor entropy for modes under about 100 cm⁻¹. Small imaginary wavenumbers, which waters' nearly free turns often give, count as real. The terms include the spin's multiplicity and the symmetry number, which for a complex and its clusters is that of its donors on the nearest ideal polyhedron, halved if it's chiral and its ligand isn't. A linear complex has the whole molecule's, if that is larger. Other forms, conformers and orbital degeneracy aren't counted. Solutes are at 1 mol/L, and water is the pure liquid.", "energies": "Final energies are single points by PySCF, in the def2-TZVPD basis with density fitting, in SMD's continuum of water at 25 °C, with SMD18's radii for Br and I and at least 2 Å for each metal. Elements past Kr have def2's scalar-relativistic core potentials, and there is no other relativity, no spin–orbit coupling and no counterpoise correction. The second continuum is C-PCM, with 1.2 times the van der Waals radii (1.32 Å for H, and at least 2.4 Å for metals) and no surface tensions. The values in a vacuum are on the same structures. There most ions with two or more negative charges don't bind their last electrons, which only the basis holds in. CCSD(T) is a composite estimate of its basis limit in a vacuum, with ωB97M-V's solvation energy added: Hartree–Fock in quadruple zeta, MP2's correlation extrapolated from triple and quadruple zeta (both by PySCF), and Psi4's DLPNO-CCSD(T) less its local MP2 in triple zeta, with its normal cut-offs, but for a tight one on pairs and looser ones on triples. The bases are jun-cc-pV(n+d)Z for H, B to F and Al to Cl, cc-pwCVnZ for the d block, and aug-cc-pwCVnZ less its highest diffuse shell for the heavier p block, with core potentials from Cu on. The d block's outer cores and the heavier p block's d shells are correlated, and other cores are frozen. On 14 small reactions of ours, the local approximation was 0.014 eV (0.6% of their mean size) from canonical CCSD(T) on average, and at most 0.04 eV (3%), and bound every complex a little too weakly.", "water": "With outer waters, a water molecule's chemical potential is the step from (H₂O)₁₂ to (H₂O)₁₃, by the means of about 16 searches of each. Without them, it's that of one molecule in the continuum, at 55.34 mol/L.", "protons": "With outer waters, the proton's chemical potential is calculated, as the step from (H₂O)₁₂ to H⁺(H₂O)₁₂. Without them it isn't calculated: its hydration free energy is −1112.5 kJ/mol, which Tissandier and colleagues derived from measurements (as given by Kelly, Cramer and Truhlar, J. Phys. Chem. B 111, 408).", "properties": "Charges, spins and Wiberg's bond orders are of ωB97M-V's orbitals in SMD, in intrinsic atomic orbitals that are built on the free atoms' Hartree–Fock orbitals. The frontier levels are that calculation's too, where the lowest empty one is often a diffuse state, and the dipole is about the centre of mass.", "tests": "Of 464 species that were searched again with twice the starts, 13 came out over 14 kJ/mol lower with outer waters, which is 2.5 powers of ten in a constant, and 13 as much higher. The largest fall was 25 kJ/mol. Of 925 searches of outer waters on ions that had several, 1 ended over 25 kJ/mol above their middle one, or the lower of two. Such a stray is left out, but wouldn't be noticed in a complex with a ligand, which nearly always has only one. In 189 reactions with no outer waters, ωB97M-V/def2-QZVPPD was 2.9 kJ/mol from the main method on average (4.2% of their free energies' mean size). In 189 reactions with no outer waters, ωB97M-V by Psi4 was 0.9 kJ/mol from the main method on average (1.3% of their free energies' mean size).", "runs": "The runs below include those on rival forms, whose warnings needn't apply to the forms that are used."}, "results": [{"model": "with 12 outer waters", "equation": "[SbCl₂(OH)₂]⁻ + Cl⁻ + H⁺ ⇌ [SbCl₃(OH)]⁻ + H₂O", "known_error": "We found too few measured constants of this sort to check it. As a rough guide, this is the check of our binding constants. Against 553 binding constants that were measured, or follow from measured constants, ωB97M-V's values with 12 outer waters were 2.5 powers of ten off on average (50% of their mean size), with a mean error of +1.8.", "scatter": "Independent searches of one solute's outer waters scatter by about 6 kJ/mol, which here is a standard deviation of about 1.5 in the value.", "log₁₀ K of exchange": {"ωB97M-V": 0.9, "PBE0-D3(BJ)": 1.6, "r²SCAN-D4": -0.1, "CCSD(T)": 2.5}, "agreement": "The 4 methods differ in sign, and span 2.6. They share the structures and the model of the water, whose errors aren't in that spread."}, {"model": "with no outer waters", "equation": "[SbCl₂(OH)₂]⁻ + Cl⁻ + H⁺ ⇌ [SbCl₃(OH)]⁻ + H₂O", "known_error": "We found too few measured constants of this sort to check it. As a rough guide, this is the check of our binding constants. Against 553 binding constants that were measured, or follow from measured constants, ωB97M-V's values with no outer waters were 9.3 powers of ten off on average (185% of their mean size), with a mean error of +9.3.", "log₁₀ K of exchange": {"ωB97M-V": 6.2, "PBE0-D3(BJ)": 10.2, "r²SCAN-D4": 8.6, "LC-ωPBE-D3(BJ)": 9.1, "CCSD(T)": 9.4}, "agreement": "The 5 methods agree in sign, and span 4.0, or 65% of ωB97M-V's value. They share the structures and the model of the water, whose errors aren't in that spread.", "in_another_continuum": {"ωB97M-V in C-PCM": 2.3}}], "free_energy's_parts_kJ_per_mol": {"ωB97M-V energy in a vacuum": -1448.5, "ωB97M-V SMD solvation": 258.6, "the protons' cited hydration": 1112.5, "B3LYP-D4 nuclear motion, with spin and symmetry": 42.1, "total with no outer waters": -35.3, "ωB97M-V change to the model with outer waters": 30.1, "total with 12 outer waters": -5.2}, "species": [{"species": "[SbCl₂(OH)₂]⁻", "spin": "singlet", "coordination_number": 4, "shape": "seesaw", "opposite_each_other": ["Cl and Cl"], "bonds_to_the_centre": [{"donor": "Cl", "B3LYP-D4_lengths_Å": [2.589, 2.702], "ωB97M-V_bond_orders": [0.53, 0.42]}, {"donor": "OH", "B3LYP-D4_lengths_Å": [2.032, 2.032], "ωB97M-V_bond_orders": [0.68, 0.68]}], "ωB97M-V_charges_e": {"Sb": 1.43, "Cl, on average": -0.66, "OH, on average": -0.56}, "most_positive_proton": {"on": "O", "ωB97M-V_charge_e": 0.386, "B3LYP-D4_bond_length_Å": 0.973}, "ωB97M-V_levels_eV": {"highest filled": -8.927, "lowest empty": 0.851}, "ωB97M-V_dipole_D": 4.57, "ωB97M-V_SMD_solvation_energy_kJ_per_mol": -230.0, "CCSD_T1_diagnostic": 0.0145, "B3LYP-D4_zero_point_energy_kJ_per_mol": 71.2, "symmetry_number": 2, "searched": {"relaxations by the learned potential": 264, "constitutions ranked by DFT": 11, "forms that DFT began to relax": 7}, "its_clusters_with_outer_waters": [{"hydrogen_bonds_given_to_the_outer_waters": 2, "hydrogen_bonds_taken_from_them": 6, "ωB97M-V_charge_on_them_e": -0.21, "B3LYP-D4_bonds_to_the_centre_Å": {"Cl": [2.64, 2.786], "OH": [1.998, 2.024]}, "ωB97M-V_chemical_potential_less_that_with_no_outer_waters_kJ_per_mol": 10.8}]}, {"species": "Cl⁻", "spin": "singlet", "ωB97M-V_most_negative_donor's_charge_e": -1.0, "ωB97M-V_levels_eV": {"highest filled": -8.9, "lowest empty": 2.17}, "ωB97M-V_dipole_D": 0.0, "ωB97M-V_SMD_solvation_energy_kJ_per_mol": -269.7, "CCSD_T1_diagnostic": 0.0066, "B3LYP-D4_zero_point_energy_kJ_per_mol": 0.0, "symmetry_number": 1, "its_clusters_with_outer_waters": [{"hydrogen_bonds_given_to_the_outer_waters": 0, "hydrogen_bonds_taken_from_them": 4, "ωB97M-V_charge_on_them_e": -0.25, "ωB97M-V_chemical_potential_less_that_with_no_outer_waters_kJ_per_mol": -32.2}, {"hydrogen_bonds_given_to_the_outer_waters": 0, "hydrogen_bonds_taken_from_them": 4, "ωB97M-V_charge_on_them_e": -0.27, "ωB97M-V_chemical_potential_less_that_with_no_outer_waters_kJ_per_mol": -30.5}, {"hydrogen_bonds_given_to_the_outer_waters": 0, "hydrogen_bonds_taken_from_them": 4, "ωB97M-V_charge_on_them_e": -0.26, "ωB97M-V_chemical_potential_less_that_with_no_outer_waters_kJ_per_mol": -31.9}]}, {"species": "[SbCl₃(OH)]⁻", "spin": "singlet", "coordination_number": 4, "shape": "seesaw", "opposite_each_other": ["Cl and Cl"], "bonds_to_the_centre": [{"donor": "Cl", "B3LYP-D4_lengths_Å": [2.466, 2.608, 2.678], "ωB97M-V_bond_orders": [0.72, 0.52, 0.45]}, {"donor": "OH", "B3LYP-D4_lengths_Å": [2.016], "ωB97M-V_bond_orders": [0.72]}], "ωB97M-V_charges_e": {"Sb": 1.34, "Cl, on average": -0.6, "OH": -0.53}, "most_positive_proton": {"on": "O", "ωB97M-V_charge_e": 0.391, "B3LYP-D4_bond_length_Å": 0.974}, "ωB97M-V_levels_eV": {"highest filled": -8.949, "lowest empty": 0.48}, "ωB97M-V_dipole_D": 3.87, "ωB97M-V_SMD_solvation_energy_kJ_per_mol": -210.3, "CCSD_T1_diagnostic": 0.0137, "B3LYP-D4_zero_point_energy_kJ_per_mol": 40.4, "symmetry_number": 1, "searched": {"relaxations by the learned potential": 352, "constitutions ranked by DFT": 8, "forms that DFT began to relax": 9}, "other_forms": [{"form": "[SbCl₃(OH)(H₂O)]⁻", "spin": "singlet", "shape": "square pyramidal", "donors": {"Cl": 3, "H₂O": 1, "OH": 1}, "free_energy_above_it_with_no_outer_waters_kJ_per_mol": {"ωB97M-V": 10.9, "PBE0-D3(BJ)": 11.2, "r²SCAN-D4": 8.6, "LC-ωPBE-D3(BJ)": 13.9}}], "B3LYP-D4_harmonic_wavenumbers_cm⁻¹": "70 83 114 158 163 202 211 278 316 536 887 3736", "B3LYP-D4_atoms_Å": "Sb 0.000 0.000 0.000; Cl -2.621 0.392 -0.385; Cl 2.437 -0.864 0.342; Cl 0.423 0.361 -2.403; O -0.470 -1.953 -0.179; H -1.423 -2.026 -0.364", "forms_compared_with_outer_waters": {"about": "Each is from its own search, and as DFT left it. Their free energies are by ωB97M-V and the learned potential's vibrations, and are unsure by about 10 kJ/mol. ", "forms": [{"form": "[SbCl₃(OH)]⁻", "spin": "singlet", "shape": "seesaw", "donors": {"Cl": 3, "OH": 1}, "free_energy_kJ_per_mol": 0}, {"form": "[SbCl₃(OH)(H₂O)]⁻", "spin": "singlet", "shape": "square pyramidal", "donors": {"Cl": 3, "H₂O": 1, "OH": 1}, "free_energy_kJ_per_mol": 7}]}, "its_clusters_with_outer_waters": [{"hydrogen_bonds_given_to_the_outer_waters": 1, "hydrogen_bonds_taken_from_them": 6, "ωB97M-V_charge_on_them_e": -0.23, "B3LYP-D4_bonds_to_the_centre_Å": {"Cl": [2.443, 2.679, 2.68], "OH": [2.011]}, "ωB97M-V_chemical_potential_less_that_with_no_outer_waters_kJ_per_mol": 7.3}], "the_first_cluster's_B3LYP-D4_atoms_Å": "Sb 0.000 0.000 0.000; Cl -2.341 1.189 0.529; Cl 2.296 -1.215 -0.658; Cl 0.479 1.703 -1.685; O -0.914 -1.228 -1.304; H -1.901 -1.297 -1.153; O 1.959 -1.621 -3.879; H 1.049 -1.268 -4.014; H 2.133 -1.454 -2.933; O 0.907 -4.234 -3.722; H 0.497 -4.193 -2.823; H 1.383 -3.375 -3.801; O -0.371 -3.927 -1.302; H -0.497 -2.947 -1.313; H 0.231 -4.081 -0.538; O -3.560 -1.499 -0.874; H -3.742 -0.720 -0.323; H -4.056 -1.367 -1.730; O 1.504 -4.033 0.749; H 1.851 -3.161 0.474; H 1.138 -3.882 1.635; O -3.754 -3.928 -3.726; H -2.891 -3.812 -4.184; H -3.519 -4.127 -2.789; O -3.086 0.527 -4.395; H -2.217 0.069 -4.305; H -3.091 1.202 -3.678; O -3.105 -4.283 -1.018; H -2.120 -4.270 -1.061; H -3.335 -3.361 -0.782; O -4.744 -1.378 -3.282; H -4.407 -2.269 -3.544; H -4.172 -0.722 -3.753; O -1.336 -3.446 -5.013; H -0.508 -3.837 -4.622; H -1.280 -3.599 -5.968; O -0.741 -0.913 -4.031; H -1.015 -1.780 -4.411; H -0.812 -1.026 -3.053; O -3.207 2.410 -2.345; H -2.899 2.042 -1.492; H -2.617 3.162 -2.512"}], "run_times": ["a search by a learned potential (OrbMol-v2, with a cheap continuum), with single points by B3LYP-D4 in C-PCM water in PySCF, 3 runs (3 to 10 atoms): 18 to 79 s each on 8 vCPUs (AMD EPYC, Intel Xeon).", "relaxation of the likeliest forms by B3LYP-D4 in C-PCM water, in PySCF, 4 runs (9 to 10 atoms): 74 to 228 s each on 8 vCPUs (AMD EPYC, Intel Xeon).", "a search by a learned potential (OrbMol-v2, with a cheap continuum), with single points and forces by B3LYP-D4 in C-PCM water in PySCF, 2 runs (9 to 10 atoms): 94 to 123 s each on 8 vCPUs (AMD EPYC).", "relaxation of the likeliest forms by B3LYP-D4 in C-PCM water, in PySCF (3 atoms): 17 s on 4 vCPUs (AMD EPYC).", "vibrations by B3LYP-D4 in C-PCM water, in PySCF, 4 runs (3 to 9 atoms): 5 to 214 s each on 4 vCPUs (AMD EPYC, Intel Xeon).", "def2-TZVPD single points in PySCF, in four functionals in SMD water, and in ωB97M-V also in C-PCM and a vacuum, 7 runs (1 to 9 atoms): 9 to 146 s each on 4 vCPUs (AMD EPYC, Intel Xeon).", "a search for forms with more bound waters by a learned potential (OrbMol-v2, with a cheap continuum), with single points by B3LYP-D4 in C-PCM water in PySCF (10 atoms): 27 s on 8 vCPUs (AMD EPYC).", "a search of outer waters by a learned potential (OrbMol-v2, with a cheap continuum), 6 runs (37 to 45 atoms): 419 to 842 s each on 32 vCPUs (AMD EPYC).", "relaxation with outer waters by B3LYP-D4 in C-PCM water, in PySCF, 6 runs (37 to 45 atoms): 310 to 821 s each on 16 vCPUs (AMD EPYC, Intel Xeon).", "vibrations with outer waters by B3LYP-D4 in C-PCM water, in PySCF, 5 runs (37 to 43 atoms): 642 to 2,181 s each on 32 vCPUs (AMD EPYC).", "def2-TZVPD single points in PySCF, in three functionals in SMD water, 3 runs (42 to 45 atoms): 734 to 769 s each on 16 vCPUs (AMD EPYC, Intel Xeon).", "single point by B3LYP-D4 in C-PCM water, in PySCF (1 atoms): 11 s on 4 vCPUs (AMD EPYC).", "def2-TZVPD single points in PySCF, in three functionals in SMD water, 3 runs (37 atoms): 535 to 639 s each on 8 vCPUs (AMD EPYC, Intel Xeon)."]}